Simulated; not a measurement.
{"formula": "RbZn4(BO3)3", "space_group": "P2/c", "property": "point defect", "of": {"defect": "Si on B's site", "site": ["B", "4g", 0.1897, 0.1531, 0.9535]}, "method": {"name": "HSE06 supercell at one k-point, with the atoms held where r²SCAN left them after a search in PBEsol, and corrected for its size", "program": "VASP 6.6.1, with our DFT code for the band gap and the permittivities, and pydefect 0.10.1 for the correction"}, "notes": ["Charges from +1 to −1 were calculated, in a supercell of 68 atoms whose images lie 8.5 Å apart. There, at one mean-value k-point, away from Γ, VASP relaxed twelve defect structures with PBEsol, and then, with r²SCAN, the best at each charge that the defect held. A relaxation stops, often at its first step in the second functional, once it is predicted to gain under 4 meV more in the first or 8 meV in the second, and that gain is counted. One that runs out of steps may have up to 50 meV left. The size correction (after Kumagai and Oba) uses a static permittivity of 6.7 to 8.2 by axis. Of two sites it is on the one that is lowest at a charge of +1, by 1.46 eV in PBEsol. Its other charges were started only there, and on another site its levels may differ.", "Only the nearest neighbours are listed, so longer bonds may be left out.", "The remaining notes are on the crystal's structure and ground state.", "The gap in r²SCAN is typically 20 to 30% too narrow, by our tests."], "caution": "Some of these results are doubtful; see the notes after them.", "structure": {"cell": {"a": 6.854, "b": 5, "c": 12.696, "beta": 92.46}, "sites": [["Rb", "2e", 0, 0.2289, 0.25], ["Zn", "4g", 0.209, 0.3348, 0.5609], ["Zn", "4g", 0.487, 0.1494, 0.1246], ["B", "2f", 0.5, 0.6538, 0.25], ["B", "4g", 0.1897, 0.1531, 0.9535], ["O", "2f", 0.5, 0.3773, 0.25], ["O", "4g", 0.0436, 0.2525, 0.8914], ["O", "4g", 0.2628, 0.1057, 0.4381], ["O", "4g", 0.2737, 0.2956, 0.0378], ["O", "4g", 0.4065, 0.2087, 0.669]], "relaxed_in": "r²SCAN", "starting_structure": "a measured one from the Crystallography Open Database"}, "values": {"host_band_gap_eV": 4.76, "stable_charges": [1, -1], "transition_levels": [{"charges": "+1/-1", "above_valence_band_eV": 3.55, "below_conduction_band_eV": 1.21}]}, "ground_state": {"method": "r²SCAN", "program": "our DFT code", "energy_above_hull_meV_per_atom": 4, "magnetic_order": "none"}, "notes_on_the_results": {"notes": ["VASP then ran HSE06 on four of the defect's structures and on the perfect cell, with the atoms held. Those are the states that were stable in r²SCAN or might become so, and the hybrid hasn't tested any other charge. The valence-band top is the perfect cell's highest level, moved by r²SCAN's step from its k-point to the true top, and the gap of 4.8 eV is HSE06's by our DFT code.", "As the Fermi level rises through the gap, the defect's charge goes from +1 to −1. (+1/−1) lies 3.55 eV above the valence-band top and 1.21 eV below the conduction-band bottom. It takes more than one electron at once (negative U), and there the charge 0 lies 0.59 eV higher.", "Counting from the valence-band top, the study from r²SCAN's energies, in the same gap, has (+1/−1) at 3.46 eV.", "At a charge of +1, it has 4 O at 1.58 to 1.72 Å, where B had 3 O at 1.34 to 1.40 Å, and lies 0.5 Å off the site, and one O atom has moved 1.1 Å towards the defect's site. At a charge of −1, it has 3 O at 1.63 to 1.68 Å, where B had 3 O at 1.34 to 1.40 Å, and lies 0.4 Å off the site, and one O atom has moved 1.8 Å off its site.", "HSE06 often makes so wide a gap too narrow, by a few tenths of an eV or, in the widest, by over 2 eV, so levels may lie further from one edge or both than is given, and one just inside the true gap may be missed."], "on_the_method": {"known_error": "Twenty donors' levels were 0.13 eV from measured ones on average, but the eight deeper than 0.1 eV were 0.3 off and the worst 1.2."}}, "run_times": {"this_property": ["Our DFT code, r²SCAN single point (34 atoms, 24 k-points): 45 s on 4 vCPUs (Intel Xeon).", "Our DFT code, HSE06 single point with band energies (34 atoms, 18 k-points, bands at 1 k-point): 2.6 min on 16 vCPUs (Intel Xeon).", "Our DFT code, r²SCAN single point with band energies (34 atoms, 50 k-points, bands at 4 k-points): 18 s on 16 vCPUs (Intel Xeon).", "Our DFT code, r²SCAN DFPT Γ-point phonons, permittivity and Born charges with their ground state (34 atoms, 24 k-points, further k-points of its own for the field's response): 3.3 min on 16 vCPUs (Intel Xeon).", "pydefect, finite-size charge corrections, 24 runs: 2 to 7 s each on 4 vCPUs (AMD EPYC), summing to 74 s.", "Its runs, timed or not, include those on the perfect crystal, and the semilocal search for the defect's structures."]}}